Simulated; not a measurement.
{"formula": "CsTh2(PO4)3", "space_group": "C2/c", "property": "orbital make-up of the electronic states", "method": {"name": "r²SCAN, with Löwdin's projections of the states", "program": "our DFT code", "known_error": "In our tests on 61 crystals, our DFT code and VASP agreed within 0.05 eV on a centre and 1 point on a share nine times in ten, but another choice of orbitals often changes a share by 10 to 60% of itself, and typically moves a centre by 0.1 eV, or by 0.3 for an early metal's d and 0.7 for a metal's p."}, "notes": ["Our DFT code projects the states on free atoms' orbitals, made orthogonal by Löwdin's method, and our own script averages over energy, so counts and shares are approximate.", "A shell's centre is the mean energy of the middle 80% of its filled states, over all its element's atoms, and its marks are the means around their 10% and 90% points. Its count includes its share of the bonds, so a formally empty shell has one too.", "What a shell has below the lowest energy that is counted, as in the 2s bands of N, O and F, is left out, so its count can be short.", "Energies are from the valence-band top, and states are counted down to −12 eV, or −17 for Cs 5p. A shell may have gaps between its marks, so its centre is a mean and needn't be a level. Weight in a distant band can pull a mark far out, and the centre too.", "The shares of the highest filled and the lowest empty state are means over any states that are degenerate with them. Those within 0.3 eV can differ, since a flatter band nearby can outweigh that state.", "In reality the 5f states of Th are much changed by spin–orbit coupling and by correlation, which are left out, so their figures are only a rough guide.", "The rest of the states lies in shells that aren't named, such as most elements' outer s, or in no orbital, as between the atoms. Most metals' empty p shells aren't projected on, so their neighbours' counts and shares take in part of that weight.", "The empty d shell of Cs isn't projected on, so the other atoms' shares take in part of that weight.", "The d shell of Th is wide enough to take in part of the neighbours' states, so its weight in the filled states can be too high.", "The f shell of Th is empty in the free atom, so its count is mixed in from other states, and its weight in the filled states depends much on the projection.", "r²SCAN puts the empty f levels of Th too low, so their share of the lowest empty states can be too high.", "These states are calculated without spin–orbit coupling, which would split Cs 5p, Th 5f and Th 6d.", "The remaining notes are on the crystal's structure and ground state.", "The gap in r²SCAN is typically 20 to 30% too narrow, by our tests."], "structure": {"cell": {"a": 17.996, "b": 6.992, "c": 8.189, "beta": 103.22}, "sites": [["Cs", "4e", 0, 0.0879, 0.25], ["Th", "8f", 0.155, 0.4065, 0.0318], ["P", "4e", 0, 0.5889, 0.25], ["P", "8f", 0.1929, 0.0918, 0.6791], ["O", "8f", 0.0275, 0.2937, 0.9108], ["O", "8f", 0.0718, 0.4694, 0.2428], ["O", "8f", 0.1473, 0.0931, 0.1445], ["O", "8f", 0.156, 0.2563, 0.5681], ["O", "8f", 0.2044, 0.1521, 0.8671], ["O", "8f", 0.2229, 0.4466, 0.3304]], "relaxed_in": "r²SCAN", "starting_structure": "a calculated one from the Materials Project"}, "values": {"filled_shells": {"Cs 5p": {"electrons_per_atom": 6.0, "centre_eV": -5.21, "lower_mark_eV": -5.9, "upper_mark_eV": -3.2}, "Th 6d": {"electrons_per_atom": 1.3, "centre_eV": -3.73, "lower_mark_eV": -6.5, "upper_mark_eV": -1.2}, "Th 5f": {"electrons_per_atom": 0.5, "centre_eV": -2.39, "lower_mark_eV": -5.5, "upper_mark_eV": -0.6}, "P 3p": {"electrons_per_atom": 1.0, "centre_eV": -4.88, "lower_mark_eV": -5.7, "upper_mark_eV": -3.0}, "O 2p": {"electrons_per_atom": 4.9, "centre_eV": -2.54, "lower_mark_eV": -5.7, "upper_mark_eV": -0.5}}, "shares_within_0.3_eV_of_the_valence_band_top_percent": {"O 2p": 96, "Th 5f": 1, "Th 6d": 1, "the rest": 2}, "shares_within_0.3_eV_of_the_conduction_band_bottom_percent": {"Th 5f": 93, "Th 6d": 3, "O 2p": 2, "the rest": 2}, "shares_of_the_highest_filled_state_percent": {"O 2p": 96, "Th 5f": 1, "Th 6d": 1, "the rest": 2}, "shares_of_the_lowest_empty_state_percent": {"Th 5f": 94, "Th 6d": 2, "O 2p": 1, "the rest": 3}}, "ground_state": {"method": "r²SCAN", "program": "our DFT code", "energy_above_hull_meV_per_atom": 0, "magnetic_order": "none"}, "notes_on_the_results": {"notes": ["Cs 5p nowhere holds most of the states, so it has no band of its own."]}, "run_times": {"this_property": ["Our DFT code, r²SCAN single point with density of states (36 atoms, 4×4×4 k-mesh, 567-point k-mesh for the density of states): 2.2 min on 16 vCPUs (AMD EPYC)."]}}